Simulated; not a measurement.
{"formula": "CsRbPaO4", "space_group": "I4mm", "property": "plasma frequency and Fermi velocity", "method": {"name": "r²SCAN", "program": "The DFT code and BoltzTraP2 26.3.1", "known_error": "In our tests on 28 metals, its plasma frequencies missed the measured ones by 13% in the median and were mostly too high, most of all in the magnets Fe and FeSn, at 1.7 and 2.6 times the measured."}, "notes": ["BoltzTraP2 interpolated the bands from 3289 irreducible k-points. The sums over the Fermi surface are at 300 K, without spin–orbit coupling. The plasma frequency is Drude's, unscreened. All electrons are taken to have one mean free path λ, which isn't calculated. Correlations that make electrons heavier are left out.", "In reality an actinide's 5f bands are much changed by spin–orbit coupling and by correlation, which are left out, so these figures are only a rough guide wherever those bands reach the Fermi level.", "These are the figures of the magnetic order that is given, and can change much with that order.", "The remaining notes are on the crystal's structure and ground state.", "Few compounds of Pa have been made, so a missing competing phase is likelier than usual.", "Without a U, r²SCAN can turn an insulating oxide or halide with moments into a metal.", "r²SCAN can give a metal moments that are too large, or that the real one lacks, and can choose the wrong order."], "caution": "Some of these results are doubtful; see the notes after them.", "values": {"plasma_frequency_eV": 1.1, "rms_fermi_velocity_1e5_m_per_s": 2.06, "resistivity_times_mean_free_path_1e-16_ohm_m2": 90.4, "lowest_plasma_frequency_eV": 0.05, "highest_plasma_frequency_eV": 1.35, "resistivity_times_mean_free_path_along_best_axis_1e-16_ohm_m2": 60.3, "resistivity_times_mean_free_path_along_worst_axis_1e-16_ohm_m2": null}, "structure": {"cell": {"a": 4.457, "c": 14.525}, "sites": [["Cs", "2a", 0, 0, 0], ["Rb", "2a", 0, 0, 0.3064], ["Pa", "2a", 0, 0, 0.6589], ["O", "2a", 0, 0, 0.5205], ["O", "2a", 0, 0, 0.797], ["O", "4b", 0, 0.5, 0.1607]], "relaxed_in": "r²SCAN", "starting_structure": "a calculated one from the Alexandria database"}, "ground_state": {"method": "r²SCAN", "program": "dft", "energy_above_hull_meV_per_atom": 68, "magnetic_order": "antiferromagnetic", "kind_of_order_is_decided_in_this_method": false}, "notes_on_the_results": {"notes": ["The plasma frequency is 1.35 eV in the ab plane and 0.05 along c, with a root mean square of 1.10. On their own k-mesh, these sums have 0.22 states per eV and atom at the Fermi level.", "The resistivity times λ is 60.3 × 10⁻¹⁶ Ω m² in the ab plane and 35000 along c, with a harmonic mean of 90.4. A product of over 999 isn't given as a value, since it is only rough, and the k-mesh's noise can make it far too low.", "A plasma frequency under 0.2 eV may be mostly the k-mesh's noise.", "In this method it has few carriers, whose number rests on a slight overlap of the bands, so these figures are only rough.", "The remaining notes are on the crystal's structure and ground state.", "The magnetic order is undecided, since the lowest states are too close to rank with confidence.", "Spin–orbit coupling takes the ground state's density of states at the Fermi level from 0.23 to 0.52 per eV per atom. So large a change may come from a sharp peak, and is then unreliable.", "The moments vanish in a run with spin–orbit coupling, so the magnetic order that is given may exist only without it."]}, "run_times": {"this_property": ["r²SCAN single point with band energies, 16 runs (14 atoms, 392 k-points, spin-polarised): from 43 s (bands at 40 k-points) to 2.8 min (bands at 600 k-points) on 16 vCPUs (Intel Xeon), summing to 31 min.", "BoltzTraP2, band interpolation and Boltzmann transport, 5 runs (14 atoms, 12 bands): from 2 s (40 irreducible k-points) to 18 s (1,200 irreducible k-points) on 4 vCPUs (AMD EPYC), summing to 29 s.", "BoltzTraP2, band interpolation and Boltzmann transport (14 atoms, 12 bands, 3,289 irreducible k-points): 49 s on 32 vCPUs (AMD EPYC).", "Together these used 8.6 vCPU-hours."]}}